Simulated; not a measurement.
{"formula": "Bi3MgZn2O8", "space_group": "P-1", "property": "phonon spectrum", "method": {"name": "harmonic phonons by finite displacements in r²SCAN", "program": "The DFT code for the forces and phonopy 4.13 for the interpolation, with our own scripts for the force constants and sums", "known_error": "Our tests against measurement had no spectrum whose electrons changed their state."}, "notes": ["Wavevectors q are in the reciprocal axes of the conventional cell.", "The vibrations are calculated without spin–orbit coupling, which can shift them with such heavy atoms.", "The remaining notes are on the crystal's structure and ground state.", "Without a U, r²SCAN can turn an insulating oxide or halide with moments into a metal.", "r²SCAN can give a metal moments that are too large, or that the real one lacks, and can choose the wrong order."], "caution": "Some of these results are doubtful; see the notes after them.", "values": {"has_imaginary_modes": null, "highest_frequency_cm-1": null, "mean_frequency_cm-1": null, "zero_point_energy_meV_per_atom": null, "vibrational_entropy_J_per_K_mol_atoms": null, "isochoric_heat_capacity_J_per_K_mol_atoms": null}, "structure": {"cell": {"a": 5.295, "b": 6.393, "c": 6.637, "alpha": 100.73, "beta": 112.01, "gamma": 91.09}, "sites": [["Bi", "1a", 0, 0, 0], ["Bi", "2i", 0.2912, 0.6856, 0.5717], ["Mg", "1c", 0, 0.5, 0], ["Zn", "2i", 0.3809, 0.2423, 0.8349], ["O", "2i", 0.1342, 0.4554, 0.71], ["O", "2i", 0.1677, 0.9511, 0.7309], ["O", "2i", 0.2666, 0.7705, 0.1733], ["O", "2i", 0.3004, 0.2943, 0.1138]], "relaxed_in": "r²SCAN", "starting_structure": "a calculated one from the Materials Project"}, "ground_state": {"method": "r²SCAN", "program": "dft", "energy_above_hull_meV_per_atom": 78, "magnetic_order": "ferromagnetic", "kind_of_order_is_decided_in_this_method": false}, "notes_on_the_results": {"notes": ["The spectrum isn't settled, since shifts of the atoms by about 0.003 Å changed the energy or the moments by more than harmonic forces allow.", "So the following numbers, which the forces give all the same, don't count as values. They may be far off, and show neither that the crystal is stable nor that it would distort. They were found by frozen waves at 8 distinct wavevectors, interpolated by phonopy from a superlattice that is at least 10 Å across. The lowest mode is 275i cm⁻¹ at q = (1/2, 1/2, 0).", "At Γ the optical modes are at 67, 85, 88, 92, 100, 110, 123, 135, 139, 161, 172, 175, 176, 206, 219, 238, 248, 269, 288, 296, 307, 332, 343, 345, 354, 377, 380, 383, 399, 402, 418, 430, 460, 487, 525, 559, 568, 570 and 606 cm⁻¹. The whole spectrum's top is 607 cm⁻¹.", "On the zone's boundary, where a wave doubles the cell, the lowest mode at each point is 275i cm⁻¹ at q = (1/2, 1/2, 0), 191i cm⁻¹ at q = (1/2, 1/2, 1/2), 184i cm⁻¹ at q = (1/2, 0, 0), 153i cm⁻¹ at q = (0, 1/2, 0), 136i cm⁻¹ at q = (1/2, 0, 1/2), 133i cm⁻¹ at q = (0, 0, 1/2) and 131i cm⁻¹ at q = (0, 1/2, 1/2).", "With every imaginary mode, which is 2.2% of all, taken as a real one of the same size, the sums over the zone give a mean frequency of 278 cm⁻¹, a zero-point energy of 51.6 meV per atom, and at 298 K an entropy of 25.5 and a heat capacity of 20.9 J/(K·mol of atoms).", "The remaining notes are on the crystal's structure and ground state.", "The magnetic order is undecided, since no order with opposed spins was tried.", "The ground state's Fermi level lies about 0.7 eV above a gap of about 0.3 eV, with 1 electron between them for every 14 atoms, and about 0.7 eV below a gap of about 1.3 eV, with 1 hole between them for every 14 atoms.", "By the formula's charges, its Bi has a partly filled s shell, so in the real crystal those ions may split into two valences, and have no moments. In our tests the lowest forms of BaBiO₃, SrBiO₃ and BiO₂ had two Bi sites and no moments."]}, "run_times": {"this_property": ["r²SCAN single point, 207 runs (spin-polarised): from 44 s (14 atoms, 288 k-points) to 5.8 min (28 atoms, 144 k-points) on 16 vCPUs, summing to 8.4 h.", "phonopy, phonon spectrum and thermal properties from given force constants (14 atoms): 3 s on 4 vCPUs (AMD EPYC).", "Together these used 135 vCPU-hours."]}}